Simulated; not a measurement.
{"formula": "Pr2CuO4", "space_group": "Cmce", "property": "refractive index and optical absorption", "method": {"name": "r²SCAN by independent particles, moved to HSE06's gap, without excitons, local fields, phonons or spin–orbit coupling", "program": "our DFT code", "known_error": "We have no test on magnets or with 4f electrons held in the core, and in our tests on 54 other crystals with direct gaps over 1.2 eV, it missed the refractive index measured below the gap by 3% on average."}, "notes": ["The onsets share the error of HSE06's gap. In our tests on nine magnetic oxides of copper, HSE06's gap was always wider than the measured one, by 1.4 eV on average.", "Coordinates of k are in the reciprocal axes of the conventional cell.", "The remaining notes are on the crystal's structure and ground state.", "A real form can lie above another if it is made at high pressure or temperature. DFT can also misrank two forms, as r²SCAN puts rutile above anatase, and hcp Co above bcc.", "Pr is calculated as trivalent, with its 4f electrons held in the core, so their moment and levels are left out. Its PAW file is pslibrary's, regenerated with an added f projector that was set by agreement with VASP.", "Pr's filled 4f level can really lie above the anions' bands, and narrow the gap greatly.", "r²SCAN can choose the wrong magnetic order, or give one to a crystal that really has none."], "caution": "Some of these results are doubtful; see the notes after them.", "values": {"refractive_index_at_long_wavelengths": 2.17, "electronic_permittivity": 4.73, "refractive_index_at_589_nm": 2.26, "refractive_index_at_589_nm_by_polarisation": {"along a": 2.31, "along b": 2.08, "along c": 2.37}, "birefringence_at_long_wavelengths": 0.213, "birefringence_at_589_nm": 0.295, "abbe_number": 17, "onset_of_direct_absorption_at_1_per_μm_eV": 3.52, "onset_above_band_gap_eV": 0.18, "onset_of_direct_absorption_at_10_per_μm_eV": 3.63, "direct_absorption_at_589_nm_per_μm": 0, "efficiency_of_an_ideal_solar_cell_0.5_μm_thick_by_direct_absorption_percent": 1.1}, "structure": {"cell": {"a": 5.263, "b": 13.001, "c": 5.446}, "sites": [["Pr", "8f", 0, 0.1382, 0.4875], ["Cu", "4a", 0, 0, 0], ["O", "8e", 0.25, 0.4884, 0.25], ["O", "8f", 0, 0.1843, 0.0537]], "relaxed_in": "r²SCAN", "starting_structure": "a calculated one from the Materials Project"}, "ground_state": {"method": "r²SCAN", "program": "our DFT code", "energy_above_hull_meV_per_atom": 28, "magnetic_order_without_4f_moments": "antiferromagnetic"}, "notes_on_the_results": {"notes": ["Every transition is moved up by 2.52 eV, which makes the least direct gap 3.52 eV, as in HSE06. The band gap in HSE06 is 3.34 eV, and without phonons nothing is absorbed between the two.", "The transition across r²SCAN's least direct gap, at a point near k = (0.53, 0.08, 0.5), is forbidden or nearly so: its Kane energy 2|p|²/m is under 0.01 eV. No transition at that point up to 3.0 eV higher has a mean Kane energy of 1 eV.", "Some polarisation reaches 1 per μm at 3.52 eV, and at 4.90 eV all of them do, a spread of 1.38 eV. By axis, it is first reached at 3.52 eV along a, 4.90 eV along b and 3.52 eV along c.", "Up to 11 eV, the mean ε₂, smoothed by 0.1 eV, has peaks of 5.6 at 4.0 eV, 4.4 at 4.6 eV, 0.74 at 6.4 eV and 7.9 at 10.0 eV.", "The shift exceeds the gap that it corrects, so the strength of the absorption near the edge is uncertain. Where that absorption is strong, the index is uncertain too, even at long wavelengths. In a magnet one shift for all transitions is crude, and those within an ion's own shell, which colour many such crystals, are missing. The 4f electrons of Pr are held in the core, so every transition from or to them is missing, and the real crystal can absorb light below these onsets.", "The remaining notes are on the crystal's structure and ground state.", "The crystal lies 28 meV per atom above another structure of this formula, a measured one (COD 1539848) in space group I4/mmm.", "Without a U, the gap in r²SCAN of a compound with moments on an open d shell can be several times too narrow."]}, "run_times": {"this_property": ["Our DFT code, HSE06 single point with band energies (14 atoms, 36 k-points, bands at 8 k-points, spin-polarised): 5.6 min on 16 vCPUs (AMD EPYC).", "Our DFT code, r²SCAN single point with independent-particle optics, 2 runs (14 atoms, 200 k-points, spin-polarised): 31 s (1 k-point for the optics, 39 empty bands) and 8.7 min (62 empty bands, k·p interpolation between the k-points) on 16 vCPUs (AMD EPYC).", "Together these used 3.9 vCPU-hours."]}}